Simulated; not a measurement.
{"conductor": "Mo (bcc)", "space_group": "Im-3m (229)", "shape": "a free-standing (111) film", "atoms_in_the_bare_cut's_repeat": "Mo15", "nominal_thickness_nm_at_r²SCAN's_lattice": 1.37, "series": ["The (111) films of Mo (bcc)"], "about": "The ballistic conductance counts the channels that are open along the current, with the atoms at rest. It's the most that this perfect periodic structure could pass, with ideal contacts, and isn't a resistivity: a real line conducts far less once it's longer than a mean free path, and roughness can scatter its surface's states most.", "method": "Plane-wave PAW DFT in VASP, in r²SCAN, PBEsol, RPBE and PBEsol+SOC, at 450 eV, with the datasets Mo_pv, about 15 Å of vacuum and no dipole correction. The structure is r²SCAN's, and in PBEsol and RPBE it's scaled evenly to that method's own bulk volume, without being relaxed again. PBEsol+SOC adds spin–orbit coupling to PBEsol's converged potential, without further self-consistency. The self-consistent run, which gives the work function, has a Gaussian smearing of 0.06 eV, and k-points that span 60 Å or more. In its fixed potential we took the bands and their slopes at 346 k-points in r²SCAN, on a mesh that is 2 times as fine near the Fermi level. Our own script then continued each level linearly across its cell of that mesh, found the chemical potential at 300 K, and averaged the number of open channels over the electrons' energies. The bulk's values are calculated likewise, along the same direction. The nominal thickness is that of a layer that holds the conductor's atoms at the bulk's mean volume for an atom. The excess energy is at 0 K, over as much of the bulk crystal as its atoms make. 1 fΩ m² is 10⁻¹⁵ Ω m², and one quantum is 77.5 µS.", "structure_found_by": "It's a flat cut through the crystal. It keeps r²SCAN's bulk lattice along its plane, in the shortest repeat. PBEsol relaxed all its atoms, both as cut and from a shaken start with no symmetry. The shaken one ended no lower, to within 6 meV, so r²SCAN then relaxed the other. Longer repeats and other packings weren't searched, so it needn't be the lowest form, and a real film might reconstruct or break up. r²SCAN's relaxation has 0.1 eV of smearing, and k-points that span 40 Å or more. With those it also tried a start with parallel moments and one with mixed signs. No moment of 0.1 μB stayed that lowers the cell by 3 meV, so the final runs start with no spin.", "tests": "Our sums gave free electrons' exact conductance within 1% in one, two and three dimensions, but they can miscount at a node or a small gap, usually upwards, unless the mesh there is very fine. Several metals' bulk conductances are within about 1% of those that a second code, our DFT code, gave by another method, and CoSi's and CuAl2's within 3%. A finer mesh moved most tested bulks' by at most about 1%. In seven films, of Cu, Ru, Mo, NiAl, MoP, CoSi and NbAs, a cutoff of 600 eV, 5 Å more vacuum, denser k-points or a finer mesh for the bands moved r²SCAN's conductance by at most 1.1%, its excess energy by 0.4% and its work function by 0.03 eV (0.7%). ", "lab_check": "The conductance hasn't been checked against measurements. The work functions missed our check, on 24 clean faces of ten elements, in films of 1.5 nm or more, against Derry, Kern and Worth's recommended values (as arXiv:1902.07811 quotes them). On average r²SCAN's were 0.28 eV (5.9%) off, PBEsol's 0.20 eV (4.2%) and RPBE's 0.41 eV (8.7%), mostly too low, where our mark was 5%. Their changes between faces were 38 to 43% off, against a mark of 35%, though about 89% had the right sign.", "results": {"r²SCAN": {"ballistic_conductance_along": {"[10-1]": {"in_quanta_of_2e2_over_h_per_nm_of_width": 8.14, "per_area_of_the_cross_section_per_fOhm_m2": 0.462, "the_bulk's_per_fOhm_m2": 1.15, "over_the_bulk's": 0.401, "quanta_with_the_chemical_potential_shifted_by_eV": {"-0.2": 11.1, "-0.1": 8.67, "+0.1": 7.38, "+0.2": 7.59}, "conductivity_over_the_bulk's_if_all_states_had_one_lifetime": 0.122}, "[1-21]": {"in_quanta_of_2e2_over_h_per_nm_of_width": 8.15, "per_area_of_the_cross_section_per_fOhm_m2": 0.462, "the_bulk's_per_fOhm_m2": 1.19, "over_the_bulk's": 0.388, "quanta_with_the_chemical_potential_shifted_by_eV": {"-0.2": 11.0, "-0.1": 8.75, "+0.1": 7.26, "+0.2": 7.56}, "conductivity_over_the_bulk's_if_all_states_had_one_lifetime": 0.122}}, "density_of_states_at_the_chemical_potential_per_eV_and_atom_of_the_conductor": 0.735, "the_bulk's_density_of_states": 0.543, "work_function_eV": 4.0, "excess_energy_eV_per_atom": 0.467, "excess_energy_per_nominal_surface_J_m2": 3.25}, "PBEsol": {"lengths_scaled_by": 0.992, "ballistic_conductance_along": {"[10-1]": {"in_quanta_of_2e2_over_h_per_nm_of_width": 9.18, "per_area_of_the_cross_section_per_fOhm_m2": 0.525, "the_bulk's_per_fOhm_m2": 1.23, "over_the_bulk's": 0.425, "quanta_with_the_chemical_potential_shifted_by_eV": {"-0.2": 11.2, "-0.1": 9.39, "+0.1": 7.99, "+0.2": 7.63}, "conductivity_over_the_bulk's_if_all_states_had_one_lifetime": 0.135}, "[1-21]": {"in_quanta_of_2e2_over_h_per_nm_of_width": 9.25, "per_area_of_the_cross_section_per_fOhm_m2": 0.529, "the_bulk's_per_fOhm_m2": 1.28, "over_the_bulk's": 0.414, "quanta_with_the_chemical_potential_shifted_by_eV": {"-0.2": 11.2, "-0.1": 9.5, "+0.1": 7.95, "+0.2": 7.71}, "conductivity_over_the_bulk's_if_all_states_had_one_lifetime": 0.135}}, "density_of_states_at_the_chemical_potential_per_eV_and_atom_of_the_conductor": 0.771, "the_bulk's_density_of_states": 0.584, "work_function_eV": 4.1, "excess_energy_eV_per_atom": 0.476, "excess_energy_per_nominal_surface_J_m2": 3.37}, "RPBE": {"lengths_scaled_by": 1.0062, "ballistic_conductance_along": {"[10-1]": {"in_quanta_of_2e2_over_h_per_nm_of_width": 8.73, "per_area_of_the_cross_section_per_fOhm_m2": 0.492, "the_bulk's_per_fOhm_m2": 1.17, "over_the_bulk's": 0.421, "quanta_with_the_chemical_potential_shifted_by_eV": {"-0.2": 11.2, "-0.1": 9.53, "+0.1": 7.72, "+0.2": 7.71}, "conductivity_over_the_bulk's_if_all_states_had_one_lifetime": 0.132}, "[1-21]": {"in_quanta_of_2e2_over_h_per_nm_of_width": 8.78, "per_area_of_the_cross_section_per_fOhm_m2": 0.495, "the_bulk's_per_fOhm_m2": 1.21, "over_the_bulk's": 0.409, "quanta_with_the_chemical_potential_shifted_by_eV": {"-0.2": 11.1, "-0.1": 9.55, "+0.1": 7.68, "+0.2": 7.73}, "conductivity_over_the_bulk's_if_all_states_had_one_lifetime": 0.132}}, "density_of_states_at_the_chemical_potential_per_eV_and_atom_of_the_conductor": 0.818, "the_bulk's_density_of_states": 0.602, "work_function_eV": 3.85, "excess_energy_eV_per_atom": 0.412, "excess_energy_per_nominal_surface_J_m2": 2.84}, "PBEsol+SOC": {"lengths_scaled_by": 0.992, "ballistic_conductance_along": {"[10-1]": {"in_quanta_of_2e2_over_h_per_nm_of_width": 8.73, "per_area_of_the_cross_section_per_fOhm_m2": 0.499, "the_bulk's_per_fOhm_m2": 1.22, "over_the_bulk's": 0.408, "quanta_with_the_chemical_potential_shifted_by_eV": {"-0.2": 10.7, "-0.1": 8.93, "+0.1": 7.7, "+0.2": 7.46}, "conductivity_over_the_bulk's_if_all_states_had_one_lifetime": 0.125}, "[1-21]": {"in_quanta_of_2e2_over_h_per_nm_of_width": 8.78, "per_area_of_the_cross_section_per_fOhm_m2": 0.502, "the_bulk's_per_fOhm_m2": 1.27, "over_the_bulk's": 0.397, "quanta_with_the_chemical_potential_shifted_by_eV": {"-0.2": 10.6, "-0.1": 9.0, "+0.1": 7.63, "+0.2": 7.52}, "conductivity_over_the_bulk's_if_all_states_had_one_lifetime": 0.125}}, "density_of_states_at_the_chemical_potential_per_eV_and_atom_of_the_conductor": 0.769, "the_bulk's_density_of_states": 0.583}}, "agreement_on_the_conductance_per_area": {"[10-1]": {"range_across_methods_as_percent_of_their_mean": 13, "it_is": "below the bulk's in every method"}, "[1-21]": {"range_across_methods_as_percent_of_their_mean": 13, "it_is": "below the bulk's in every method"}}, "inside_the_film": {"about": "In r²SCAN. The shares of the conductance along [10-1] weigh each state by its projections on the atoms' spheres, which favour d orbitals.", "layers": 15, "spacings_of_the_top_layers_in_the_bulk_and_here_A": [[0.911, 0.722], [0.91, 0.723], [0.91, 1.015]], "percent_of_the_conductance_by_layer_from_the_top": [["Mo", 8.8], ["Mo", 6.5], ["Mo", 9.1], ["Mo", 5.9], ["Mo", 4.9], ["Mo", 6.2], ["Mo", 5.1], ["Mo", 6.9], ["Mo", 5.1], ["Mo", 6.2], ["Mo", 4.9], ["Mo", 5.9], ["Mo", 9.1], ["Mo", 6.5], ["Mo", 8.8]]}, "structure_in_r²SCAN": {"repeat_A": [[4.4605, 0.0, 0.0], [2.2303, 3.8629, 0.0]], "currents'_directions": {"[10-1]": [1.0, 0.0, 0.0], "[1-21]": [0.0, -1.0, 0.0]}, "atoms_A": [["Mo", 4.461, 2.575, 7.742], ["Mo", 2.23, 1.288, 8.464], ["Mo", 0.0, 0.0, 9.187], ["Mo", 4.461, 2.575, 10.202], ["Mo", 2.23, 1.288, 11.107], ["Mo", 0.0, 0.0, 12.035], ["Mo", 4.461, 2.575, 12.939], ["Mo", 2.23, 1.288, 13.85], ["Mo", 0.0, 0.0, 14.761], ["Mo", 4.461, 2.575, 15.665], ["Mo", 2.23, 1.288, 16.593], ["Mo", 0.0, 0.0, 17.498], ["Mo", 4.461, 2.575, 18.513], ["Mo", 2.23, 1.288, 19.236], ["Mo", 0.0, 0.0, 19.958]]}, "run_times": ["r²SCAN relaxation of a bulk crystal, in VASP, 2 runs (1 atoms): 13 to 24 s each on 16 vCPUs (AMD EPYC).", "r²SCAN bands of a bulk crystal, in VASP (1 atoms): 185 s on 16 vCPUs (AMD EPYC).", "PBEsol relaxation of a bulk crystal, in VASP, 2 runs (1 atoms): 6 to 12 s each on 16 vCPUs (AMD EPYC).", "PBEsol bands of a bulk crystal, in VASP (1 atoms): 104 s on 16 vCPUs (AMD EPYC).", "RPBE relaxation of a bulk crystal, in VASP, 2 runs (1 atoms): 9 to 10 s each on 16 vCPUs (AMD EPYC).", "RPBE bands of a bulk crystal, in VASP (1 atoms): 79 s on 16 vCPUs (AMD EPYC).", "PBEsol bands with spin–orbit coupling of a bulk crystal, in VASP (1 atoms): 336 s on 16 vCPUs (AMD EPYC).", "PBEsol relaxation of a film, in VASP, 2 runs (15 atoms): 479 to 1,049 s each on 16 vCPUs (AMD EPYC, Intel Xeon).", "r²SCAN relaxation of a film, in VASP (15 atoms): 1,092 s on 16 vCPUs (AMD EPYC).", "r²SCAN single point of a film, in VASP, 2 runs (15 atoms): 1,216 to 1,376 s each on 16 vCPUs (AMD EPYC).", "r²SCAN bands of a film, in VASP (15 atoms): 5,977 s on 16 vCPUs (Intel Xeon).", "r²SCAN single point of a bulk crystal, in VASP (1 atoms): 40 s on 16 vCPUs (AMD EPYC).", "PBEsol bands of a film, in VASP (15 atoms): 6,328 s on 16 vCPUs (AMD EPYC).", "PBEsol single point of a bulk crystal, in VASP (1 atoms): 35 s on 16 vCPUs (AMD EPYC).", "RPBE bands of a film, in VASP (15 atoms): 2,805 s on 16 vCPUs (Intel Xeon).", "RPBE single point of a bulk crystal, in VASP (1 atoms): 20 s on 16 vCPUs (AMD EPYC).", "PBEsol bands with spin–orbit coupling of a film, in VASP (15 atoms): 25,328 s on 16 vCPUs (AMD EPYC)."]}